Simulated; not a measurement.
{"formula": "La3YO6", "space_group": "Ia-3", "property": "point defect", "of": {"defect": "Mg on La's site"}, "method": {"name": "HSE06 supercell at one k-point, with the atoms relaxed from where r²SCAN left them after a search in PBEsol, and corrected for its size", "program": "VASP 6.6.1, with our DFT code for the band gap and the permittivities, and pydefect 0.10.1 for the correction", "known_error": "Only two deep acceptors' levels were checked, which were 0.06 and 0.13 eV deeper than measured; it binds localised holes less deeply than our study in r²SCAN, by up to 2 eV in the widest gaps; those tests had no relaxation in the hybrid."}, "notes": ["This Mg has no valence electron left to give once the defect's charge is −1, so at +1 the further holes are on the host's atoms. Only the nearest neighbours are listed, so longer bonds may be left out.", "The remaining notes are on the crystal's structure and ground state.", "The gap in r²SCAN is typically 20 to 30% too narrow, by our tests."], "caution": "Some of these results are doubtful; see the notes after them.", "structure": {"cell": {"a": 11.192}, "sites": [["La", "24d", 0.2815, 0, 0.25], ["Y", "8a", 0, 0, 0], ["O", "48e", 0.0954, 0.1343, 0.6266]], "relaxed_in": "r²SCAN", "starting_structure": "an ordered model of a disordered alloy, made by putting other elements into a structure from the Materials Project or the Crystallography Open Database and relaxing it with the learned potential PET-OMat"}, "values": {"host_band_gap_eV": 4.53, "stable_charges": [2, 1, -1], "further_charges_may_be_stable": true, "transition_levels": [{"charges": "+2/+1", "above_valence_band_eV": 0.95, "below_conduction_band_eV": 3.59}, {"charges": "+1/-1", "above_valence_band_eV": 1.21, "below_conduction_band_eV": 3.32}]}, "ground_state": {"method": "r²SCAN", "program": "our DFT code", "energy_above_hull_meV_per_atom": 23, "magnetic_order": "none"}, "notes_on_the_results": {"notes": ["Charges from +3 to −1 were calculated, in a supercell of 80 atoms whose images lie 11.2 Å apart. There, at one mean-value k-point, away from Γ, VASP relaxed 35 defect structures with PBEsol, and then, with r²SCAN, the best at each charge that the defect held. A relaxation stops, often at its first step in the second functional, once it is predicted to gain under 4 meV more in the first or 8 meV in the second, and that gain is counted. One that runs out of steps may have up to 50 meV left. The size correction (after Kumagai and Oba) uses a static permittivity of 16.4.", "VASP then relaxed the perfect cell and six of the defect's structures in HSE06, on the same lattice. The perfect cell's atoms moved by up to 0.01 Å, which gained 0.02 eV, and the defect's structures were given the same moves beforehand. The valence-band top is the perfect cell's highest level, moved by r²SCAN's step from its k-point to the true top. The gap of 4.53 eV is HSE06's by our DFT code on r²SCAN's structure, plus the 0.01 eV by which relaxing widened it at the cell's k-point.", "With r²SCAN, VASP also ran the states that are stable or nearly so in a larger supercell, of 160 atoms whose images lie 15.8 Å apart, but not every run there finished and came to rest. So they all keep the first cell's energies.", "As the Fermi level rises through the gap, the defect's charge goes from +2 to +1, then −1. (+2/+1) lies 0.95 eV above the valence-band top and 3.59 eV below the conduction-band bottom. (+1/−1) lies 1.21 eV above the valence-band top and 3.32 eV below the conduction-band bottom. It takes more than one electron at once (negative U), and there the charge 0 lies 0.38 eV higher.", "Counting from the valence-band top, the study from r²SCAN's energies, in HSE06's gap of 4.52 eV on r²SCAN's structure, has (+2/+1) at 0.86 eV; (+1/0) at 0.99 eV; (0/−1) at 1.09 eV. That study's energy at a charge of 0 isn't plain r²SCAN's, whose self-interaction tends to spread a carrier. The trapped hole's energy is taken from its orbital, as calculated in the same structure without that carrier.", "At a charge of −1, it has 5 O at 2.12 to 2.53 Å, where La had 6 O at 2.42 to 2.45 Å (of which 1 O is now 2.97 Å away), and lies 0.3 Å off the site. At a charge of +1, it has 5 O at 2.03 to 2.32 Å, where La had 6 O at 2.42 to 2.45 Å (of which 1 O is now 3.31 Å away), and lies 0.7 Å off the site, and one O atom has moved 1.1 Å towards the defect's site, and two O have formed a bond of 1.50 Å. At a charge of +2, with one unpaired electron and 96% of the atoms' spin on two O, it has 5 O at 2.03 to 2.22 Å, where La had 6 O at 2.42 to 2.45 Å (of which 1 O is now 2.75 Å away), and lies 0.7 Å off the site, and one O atom has moved 1.7 Å towards the defect's site, and two O have formed a bond of 1.33 Å.", "At a charge of +3 the run of a structure that isn't among the stable ones in r²SCAN didn't finish soundly, and is left out.", "The defect's own relaxation in HSE06 gained 0.13 eV at +2, 0.05 eV at +1, 0.03 eV at 0 and 0.03 eV at −1. With self-interaction taken out, the study in r²SCAN traps a hole 1.09 eV from the valence-band top, at a charge of 0. Methods can differ by half an eV or more on such a carrier, even on one structure.", "The following capture's numbers are only for information, and aren't settled, since one of its two states isn't counted as stable. At a charge of 0 the defect can capture an electron from the conduction-band bottom, which frees 3.71 eV. The atoms then move, by 4.2 amu^½ Å in mass-weighted distance, and give 1.60 eV to phonons, so the emission peaks at 2.11 eV. Of that relaxation, 0.33 eV is the correction for the cell's size, mostly for the ions' polarisation beyond it. The motion and its forces are only those within the cell. By the forces that set off that motion, the phonons' mean energy is 52 meV, and so the Huang–Rhys factor is 30. That makes the band 0.68 eV wide at half its height in the cold, and 0.78 eV at 300 K. The two states' parabolas cross 0.70 eV up, which is the classical barrier to capture without light. Any error in HSE06's gap passes into these energies. This capture is at the level (0/−1), 0.83 eV above the valence-band top and 3.71 eV below the conduction-band bottom. That isn't among the levels above, since the state at a charge of 0 misses being stable by 0.38 eV where it comes nearest. In that state, with one unpaired electron and 91% of the atoms' spin on two O, it has 6 O at 2.17 to 2.64 Å, where La had 6 O at 2.42 to 2.45 Å, and lies 0.3 Å off the site.", "Much of the conduction-band bottom lies on La, whose 4f levels r²SCAN misplaces, so the defect's levels are less sure than usual.", "HSE06 often makes so wide a gap too narrow, by a few tenths of an eV or, in the widest, by over 2 eV, so levels may lie further from one edge or both than is given, and one just inside the true gap may be missed.", "The remaining notes are on the crystal's structure and ground state.", "Another structure of this formula, one built by analogy in space group R-3, lies 20 meV per atom below the crystal."]}, "run_times": {"this_property": ["Our DFT code, r²SCAN single point (40 atoms, 3×3×3 k-mesh): 16 s on 4 vCPUs (AMD EPYC).", "Our DFT code, HSE06 single point with band energies (40 atoms, 2×2×2 k-mesh, bands at 1 k-point): 2.9 min on 16 vCPUs (AMD EPYC).", "Our DFT code, r²SCAN single point with band energies (40 atoms, 3×3×3 k-mesh, bands at 4 k-points): 8 s on 16 vCPUs (AMD EPYC).", "Our DFT code, r²SCAN DFPT Γ-point phonons, permittivity and Born charges with their ground state (40 atoms, 3×3×3 k-mesh, further k-points of its own for the field's response): 2.1 min on 16 vCPUs (AMD EPYC).", "pydefect, finite-size charge corrections, 56 runs: 2 to 7 s each on 4 vCPUs, summing to 2.9 min.", "Its runs, timed or not, include those on the perfect crystal, and the semilocal search for the defect's structures."]}}